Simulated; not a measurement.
{"formula": "MgMnAu4", "space_group": "P4/mmm", "property": "electric field gradients and quadrupole couplings", "method": {"name": "r²SCAN", "program": "dft", "known_error": "These runs use the DFT code's usual PAW data, as the ground state did."}, "notes": ["The gradients are for atoms at rest. Vzz is the tensor's principal value of largest size. A coupling is the size of eQVzz/h, for the isotope's tabulated quadrupole moment Q (Stone, IAEA, INDC(NDS)-0833, 2021). A site's number counts its element's sites in the structure's order.", "Spin–orbit coupling is left out, which can move the gradients at and beside Au. In our tests it moved some heavy elements' by next to nothing, and Bi's in Bi₂Se₃ by over half.", "The gradients are those of the magnetic state, whose order, uneven filling of the orbitals or slight distortion can give a site a gradient or an asymmetry that the structure's symmetry forbids. Where it makes a site's atoms differ, the largest is given. An NQR line leaves out the hyperfine field of that order, which would split it.", "The remaining notes are on the crystal's structure and ground state.", "r²SCAN can give a metal moments that are too large, or that the real one lacks, and can choose the wrong order."], "caution": "Some of these results are doubtful; see the notes after them.", "values": {"sites": {"Mg": {"Vzz_1e21_V_per_m2": 0.21, "asymmetry": 0.0, "isotope": "25Mg", "quadrupole_coupling_size_MHz": 0.999, "highest_NQR_line_MHz": 0.3}, "Mn": {"Vzz_1e21_V_per_m2": null}, "Au1": {"Vzz_1e21_V_per_m2": -11.8, "asymmetry": 0.0, "Vzz_axis": "along c (along its bonds to Au and Mg)", "isotope": "197Au", "quadrupole_coupling_size_MHz": 156, "highest_NQR_line_MHz": 78.0}, "Au2": {"Vzz_1e21_V_per_m2": -15.0, "asymmetry": 0.0, "Vzz_axis": "along c (along its bonds to Au and Mn)", "isotope": "197Au", "quadrupole_coupling_size_MHz": 199, "highest_NQR_line_MHz": 99.5}}}, "structure": {"cell": {"a": 3.43, "c": 8.759}, "sites": [["Mg", "1a", 0, 0, 0], ["Mn", "1d", 0.5, 0.5, 0.5], ["Au", "2g", 0, 0, 0.3413], ["Au", "2h", 0.5, 0.5, 0.1633]], "relaxed_in": "r²SCAN", "starting_structure": "a calculated one from the Alexandria database"}, "ground_state": {"method": "r²SCAN", "program": "dft", "energy_above_hull_meV_per_atom": 9, "magnetic_order": "antiferromagnetic"}, "notes_on_the_results": {"notes": ["In 10²¹ V/m², Vzz comes out as +0.11 (asymmetry 0.00) at Mn. That isn't given as a value, since it changes much with the k-points.", "By Löwdin's projections in the DFT code, Au1's d orbitals hold 9.76 electrons, and dxy + dx²−y² − (dxz + dyz)/2 − dz² is +0.01, with z along the axis of Vzz; Au2's d orbitals hold 9.80 electrons, and dxy + dx²−y² − (dxz + dyz)/2 − dz² is +0.02, with z along the axis of Vzz. These counts move charge from anions to cations, so they compare only between sites with like neighbours, and to about 0.03 electron. A positive imbalance makes Vzz more positive, but uneven p orbitals, which aren't counted, often outweigh it.", "The gradient at Au1 and Au2 is less sure than the known error says. Those of linear gold(I) were 11 to 38% too small, and those of square-planar gold(III) up to 1.9 mm/s off, most of all where the measured one is near zero.", "At Mg, a coarser mesh of k-points may change the gradient by up to a quarter, or by 0.04 × 10²¹ V/m² where it is small."]}, "run_times": {"this_property": ["r²SCAN single point with electric field gradients (12 atoms, 900 k-points, spin-polarised): 57 s on 16 vCPUs (Intel Xeon).", "r²SCAN single point with electric field gradients on a coarser k-mesh as a check (12 atoms, 392 k-points, spin-polarised): 2.1 min on 4 vCPUs (Intel Xeon).", "r²SCAN single point (12 atoms, 392 k-points, spin-polarised): 27 s on 16 vCPUs (AMD EPYC).", "Together these used 31 vCPU-minutes."]}}